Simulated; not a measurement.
{"formula": "Ca4Ni2RhC5", "space_group": "C2/m", "property": "Bader charges", "method": {"name": "r²SCAN, with Bader's analysis of the density", "program": "our DFT code", "known_error": "In our tests on over 100 crystals, our DFT code's and VASP's mean charges of an element differed by 0.01 e in the median, and by about 0.3 e at most, in perchlorates, where our DFT code's match a calculation with all the electrons."}, "notes": ["Sites are numbered by element in the order of the structure's list, and are given only where an element's atoms differ by 0.05 e or more.", "A Bader charge is not an oxidation state: in a salt it's usually smaller, and in an alloy it also counts how the atoms share the space.", "Our own script averages the atoms' charges, and gives any maximum of the density on a bond between two like atoms of a non-metal or metalloid to those atoms.", "Electrons between the atoms, as in an electride, count as an atom's unless the density has a maximum there."], "structure": {"cell": {"a": 11.033, "b": 3.918, "c": 9.66, "beta": 113.18}, "sites": [["Ca", "4i", 0.0991, 0, 0.3938], ["Ca", "4i", 0.2526, 0, 0.8365], ["Ni", "4i", 0.4577, 0, 0.1651], ["Rh", "2a", 0, 0, 0], ["C", "2b", 0, 0.5, 0], ["C", "4i", 0.3263, 0, 0.3908], ["C", "4i", 0.3967, 0, 0.3113]], "relaxed_in": "r²SCAN", "starting_structure": "a calculated one, made by putting other elements into a structure from the Materials Project or the Crystallography Open Database and relaxing it with the learned potential PET-OMat"}, "values": {"mean_charges_e": {"Ca": 1.45, "Ni": -0.2, "Rh": -0.51, "C": -0.98}, "charges_of_unlike_sites_e": {"C1": -1.18, "C2": -0.86, "C3": -0.99}, "mean_basin_volumes_Å3": {"Ca": 13.8, "Ni": 18.1, "Rh": 25.2, "C": 15.0}}, "ground_state": {"method": "r²SCAN", "program": "our DFT code", "energy_above_hull_meV_per_atom": 20, "magnetic_order": "none"}, "run_times": {"this_property": ["Our DFT code, r²SCAN single point with Bader charges (12 atoms, 540 k-points): 24 s on 16 vCPUs (AMD EPYC)."]}}